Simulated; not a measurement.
{"formula": "La2GaSn", "space_group": "Amm2", "property": "Bader charges", "method": {"name": "r²SCAN, with Bader's analysis of the density", "program": "our DFT code", "known_error": "In our tests on over 100 crystals, our DFT code's and VASP's mean charges of an element differed by 0.01 e in the median, and by about 0.3 e at most, in perchlorates, where our DFT code's match a calculation with all the electrons."}, "notes": ["A Bader charge is not an oxidation state: in a salt it's usually smaller, and in an alloy it also counts how the atoms share the space.", "Our own script averages the atoms' charges, and gives any maximum of the density on a bond between two like atoms of a non-metal or metalloid to those atoms.", "Electrons between the atoms, as in an electride, count as an atom's unless the density has a maximum there.", "The values leave out spin–orbit coupling.", "The remaining notes are on the crystal's structure and ground state.", "r²SCAN can give a metal moments that are too large, or that the real one lacks, and can choose the wrong order."], "caution": "The crystal's structure or ground state is in some doubt; see the notes after the results.", "structure": {"cell": {"a": 4.358, "b": 4.716, "c": 11.815}, "sites": [["La", "2a", 0, 0, 0], ["La", "2b", 0.5, 0, 0.2829], ["Ga", "2a", 0, 0, 0.7219], ["Sn", "2b", 0.5, 0, 0.5725]], "relaxed_in": "r²SCAN", "starting_structure": "a calculated one, made by putting other elements into a structure from the Materials Project or the Crystallography Open Database and relaxing it with the learned potential PET-OMat"}, "values": {"mean_charges_e": {"La": 1.29, "Ga": -1.17, "Sn": -1.41}, "mean_basin_volumes_Å3": {"La": 27.2, "Ga": 30.5, "Sn": 36.6}}, "ground_state": {"method": "r²SCAN", "program": "our DFT code", "energy_above_hull_meV_per_atom": 29, "magnetic_order": "ferromagnetic", "kind_of_order_is_decided_in_this_method": false}, "notes_on_the_results": {"notes": ["The remaining notes are on the crystal's structure and ground state.", "The magnetic order is undecided, since the lowest states are too close to rank with confidence."]}, "run_times": {"this_property": ["Our DFT code, r²SCAN single point with Bader charges (4 atoms, 1,760 k-points, spin-polarised): 64 s on 16 vCPUs (AMD EPYC)."]}}